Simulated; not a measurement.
{"formula": "NaNb3Te4O16", "space_group": "P2_1/m", "property": "elastic stiffness", "method": {"name": "r²SCAN, from the stresses under small strains with the atoms relaxed, at 0 K", "program": "dft", "known_error": "In our tests of r²SCAN on semiconductors and insulators without moments, the bulk modulus was typically 6% from the measured one (167 crystals), and the shear modulus 4%, mostly too high (57)."}, "notes": ["The values leave out spin–orbit coupling.", "The remaining notes are on the crystal's structure and ground state.", "The gap in r²SCAN is typically 20 to 30% too narrow, by our tests."], "caution": "Some of these results are doubtful; see the notes after them.", "structure": {"cell": {"a": 6.635, "b": 7.46, "c": 14.161, "beta": 102.9}, "sites": [["Na", "2a", 0, 0, 0], ["Nb", "2d", 0.5, 0, 0.5], ["Nb", "4f", 0.424, 0.0003, 0.2253], ["Te", "2e", 0.014, 0.25, 0.5025], ["Te", "2e", 0.0706, 0.25, 0.7883], ["Te", "2e", 0.5578, 0.25, 0.0011], ["Te", "2e", 0.9078, 0.25, 0.2253], ["O", "2e", 0.1932, 0.25, 0.9183], ["O", "2e", 0.357, 0.25, 0.1883], ["O", "2e", 0.4901, 0.25, 0.7607], ["O", "2e", 0.5787, 0.25, 0.5201], ["O", "2e", 0.8534, 0.25, 0.0793], ["O", "2e", 0.8761, 0.25, 0.3758], ["O", "4f", 0.1221, 0.5616, 0.2028], ["O", "4f", 0.2025, 0.0601, 0.4928], ["O", "4f", 0.2804, 0.5549, 0.7824], ["O", "4f", 0.3752, 0.5589, 0.0731], ["O", "4f", 0.4533, 0.0338, 0.3574]], "relaxed_in": "r²SCAN", "starting_structure": "a measured one from the Crystallography Open Database"}, "values": {"bulk_modulus_GPa": null, "shear_modulus_GPa": null, "young_modulus_GPa": null, "poisson_ratio": null, "elastically_stable": null, "elastic_constants_GPa": null, "density_g_per_cm3": 5.19}, "ground_state": {"method": "r²SCAN", "program": "dft", "energy_above_hull_meV_per_atom": 0, "magnetic_order": "none"}, "notes_on_the_results": {"notes": ["Two cells with opposite strains lie on average 0.19 meV per atom lower than they would if their stress were linear in the strain, so the stresses give no reliable elastic constants. That happens where the structure is a shallow saddle at 0 K, so that a small strain of either sign tips its atoms off their places.", "A linear fit to the stresses all the same gives, in GPa, C₁₁ = 118, C₁₂ = 14.3, C₁₃ = 11.2, C₂₂ = 180, C₂₃ = 9.9, C₃₃ = 137, C₄₄ = 35.2, C₅₅ = 21.3, C₆₆ = 53.4, C₁₅ = 1.1, C₂₅ = 2.0, C₃₅ = −22.1, C₄₆ = 4.4 (atoms relaxed under strains of about 1%, x along a and y in the plane of a and b). Hill's mean of those gives a bulk modulus of 54.2 GPa and a shear modulus of 42.4 GPa. These numbers may be far off, and don't count as results."]}, "run_times": {"this_property": ["r²SCAN relaxation in a fixed cell for the elastic constants, 4 runs (48 atoms, 30 k-points): from 54 s (3 steps) to 4.9 min (9 steps) on 4 vCPUs, summing to 11 min.", "r²SCAN relaxation in a fixed cell for the elastic constants, 3 runs (48 atoms, 30 k-points): from 6 s (8 steps) to 7 s (12 steps) on one H100 GPU, summing to 21 s.", "r²SCAN relaxation in a fixed cell for the elastic constants, 2 runs (48 atoms, 30 k-points, 11 steps): 98 s to 1.9 min each on 16 vCPUs (Intel Xeon 6975P-C).", "Together these used 1.7 vCPU-hours and 21 s of an H100."]}}